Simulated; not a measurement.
{"formula": "FrI2F", "space_group": "P4/mmm", "property": "refractive index and optical absorption", "method": {"name": "r²SCAN with spin–orbit coupling, by independent particles, with the shift that would give HSE06's gap without the coupling, and without excitons, local fields or phonons", "program": "dft", "known_error": "In our tests it missed 15 measured gaps of compounds of Tl, Pb or Bi by 0.4 eV on average, mostly too low, and eight refractive indices were 4% too high."}, "notes": ["Each transition is smeared by 0.1 eV, which limits how well an onset is placed.", "Local fields, which are strong in a molecule or a molecular ion, would lower the index most along its bonds, and can halve the birefringence.", "The onsets share the error of HSE06's gap. In our tests on 150 semiconductors to which it gave 1 to 4 eV, HSE06 missed the measured gap by 0.3 eV on average, and was up to about 1 eV too narrow in ionic ones.", "The remaining notes are on the crystal's structure and ground state.", "Nearly all the compounds of Fr from which the hull is built are copies of like elements' compounds, so a missing competing phase is likelier than usual.", "The gap of a halide in r²SCAN+rVV10 is typically 25 to 35% too narrow, by our tests.", "With spin–orbit coupling a gap in r²SCAN+rVV10 is usually too narrow, so it needn't be nearer the real one than the gap without."], "caution": "Some of these results are doubtful; see the notes after them.", "values": {"refractive_index_at_long_wavelengths": 2.01, "electronic_permittivity": 4.04, "refractive_index_at_589_nm": 2.16, "refractive_index_at_589_nm_by_polarisation": {"across c": 1.73, "along c": 2.84}, "birefringence_at_long_wavelengths": 0.811, "birefringence_at_589_nm": 1.105, "abbe_number": null, "onset_of_direct_absorption_at_1_per_μm_eV": 2.51, "onset_above_band_gap_eV": 0.56, "onset_of_direct_absorption_at_10_per_μm_eV": 3.39, "direct_absorption_at_589_nm_per_μm": 0.13, "efficiency_of_an_ideal_solar_cell_0.5_μm_thick_by_direct_absorption_percent": 11.5}, "structure": {"cell": {"a": 4.408, "c": 7.94}, "sites": [["Fr", "1a", 0, 0, 0], ["I", "2h", 0.5, 0.5, 0.3273], ["F", "1c", 0.5, 0.5, 0]], "relaxed_in": "r²SCAN+rVV10", "starting_structure": "a guess, made by putting other elements into another crystal's structure, with its cell estimated from like compounds, by learned potentials and a fit to DFT's volumes"}, "ground_state": {"method": "r²SCAN+rVV10", "program": "dft", "energy_above_hull_meV_per_atom": 22, "magnetic_order": "none"}, "notes_on_the_results": {"notes": ["Every transition is moved up by 0.69 eV, which without the coupling would make the least direct gap 2.26 eV, as in HSE06. The coupling narrows r²SCAN's least direct gap by 0.32 eV, to 1.25 eV, which the shift makes 1.94 eV. It narrows r²SCAN's band gap by 0.21 eV, and the same change turns the 2.16 eV in HSE06 into 1.94 eV.", "Direct absorption that is under 1 per μm, but can still matter in a thick piece, begins at the least direct gap of 1.94 eV.", "Some polarisation reaches 1 per μm at 2.42 eV, and at 4.58 eV all of them do, a spread of 2.16 eV. By axis, it is first reached at 4.58 eV across c and 2.42 eV along c.", "Up to 9 eV, the mean ε₂, smoothed by 0.1 eV, has peaks of 5.7 at 4.1 eV and 4.5 at 7.8 eV.", "Light of 589 nm lies above the direct gap, so the index there is the real part of a complex one, which we haven't tested and which can change fast with the wavelength. The mean index rises by 0.1842 from 656 to 486 nm, for an Abbe number of 6.3, which doesn't count, since the crystal absorbs at or near those wavelengths.", "Sunlight (AM1.5G) offers 15.9 mA/cm² above the band gap of 1.94 eV, of which a film 500 nm thick on a mirror, with no reflection at its front, absorbs 7.7. With only the radiative loss of a perfect absorber with that gap, a film's efficiency would be 11.5%.", "Without the coupling, by the same functional and shift, absorption would reach 1 per μm at 3.38 eV, which is 1.22 eV above its band gap of 2.16 eV; the spread between polarisations would be 1.51 eV; the index at 589 nm would be 2.12; a film's efficiency would be 3.0%."]}, "run_times": {"this_property": ["r²SCAN single point, 2 runs (4 atoms): 7 s (75 k-points) and 12 s (294 k-points) on 4 vCPUs (Intel Xeon).", "r²SCAN single point with band energies, 2 runs (4 atoms, 75 k-points): 11 s (bands at 65 k-points) and 14 s (bands at 28 k-points) on 4 vCPUs (Intel Xeon).", "HSE06 single point with band energies, 2 runs (4 atoms, 108 k-points): 8 s (bands at 4 k-points) and 13 s (bands at 1 k-point) on 16 vCPUs (Intel Xeon).", "r²SCAN+SOC single point with band energies (4 atoms, 75 k-points, with a search for the band edges over many further k-points): 45 s on 16 vCPUs (Intel Xeon).", "r²SCAN+SOC single point with independent-particle optics (4 atoms, 128 k-points, 16,000-point k-mesh for the optics, 54 empty bands): 32 min on 16 vCPUs (Intel Xeon).", "r²SCAN single point with independent-particle optics (4 atoms, 128 k-points, 16,000-point k-mesh for the optics, 27 empty bands): 78 s on 16 vCPUs (AMD EPYC).", "r²SCAN single point with independent-particle optics (4 atoms, 100 k-points, 27 empty bands, k·p interpolation between the k-points): 2.1 min on 4 vCPUs (Intel Xeon).", "Together these used 9.2 vCPU-hours."]}}